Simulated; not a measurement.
{"formula": "Mo2Ga", "space_group": "I4/mmm", "property": "relaxed structure and formation energy", "method": {"name": "r²SCAN", "program": "dft", "known_error": "On alloys and other crystals with few anions or none in our tests, it missed measured formation enthalpies by 0.05 eV per atom and volumes by 1.5% on average. Its competing phases and elements may have used any of our builds. Put on one zero, their energies agreed within 0.13 meV per atom in nine of ten, but about one magnetic run in fifty ended in another state."}, "notes": ["A learned potential took the relaxation's first steps, and DFT finished it. No distortion of lower symmetry was looked for, except any that an order of spins or orbitals brings, so the crystal may be unstable against one.", "The hull is built from a list of measured and predicted phases of these elements, in the same method. Most of those were relaxed by a learned potential and then loosely by DFT, which in a few left the potential's cell as it was.", "In our tests the cohesive energies of 22 transition metals missed by 0.4 eV per atom on average, and a compound carries its elements' errors in proportion.", "The states at the Fermi level are averaged over about 0.1 eV.", "The formation energy is relative to bcc Mo and α-Ga.", "Our list of phases has no other structure of this formula, so none was compared."], "values": {"formation_energy_eV_per_atom": -0.084, "energy_above_hull_meV_per_atom": 102, "cohesive_energy_eV_per_atom": 4.78, "band_gap_eV": 0.0, "states_at_fermi_level_per_eV_per_atom": 0.84, "unenhanced_sommerfeld_coefficient_mJ_per_K2_per_mol_of_atoms": 1.97, "density_g_per_cm3": 9.48, "volume_Å3_per_atom": 15.28, "magnetic_order": "none", "dimensions_of_bonding": 3, "is_polar": false, "nearest_neighbours_Å": {"Mo–Mo": 2.66, "Mo–Ga": 2.75}, "neighbours": {"Mo": "9 Mo (4 at 2.66, 1 at 3.01 and 4 at 3.25 Å) and 5 Ga (4 at 2.75 and 1 at 2.84 Å)", "Ga": "10 Mo (8 at 2.75 and 2 at 2.84 Å) and 4 Ga at 3.25 Å"}, "lowest_mixture_of_other_formulas": [{"formula": "Mo3Ga", "space_group": "Pm-3n", "share_of_atoms": 0.8, "formation_energy_eV_per_atom": -0.187, "structure_is_from": "the Materials Project"}, {"formula": "MoGa2", "space_group": "Cmcm", "share_of_atoms": 0.2, "formation_energy_eV_per_atom": -0.184, "structure_is_from": "Alexandria"}], "energy_above_that_mixture_meV_per_atom": 102}, "structure": {"cell": {"a": 3.248, "c": 8.687}, "sites": [["Mo", "4e", 0, 0, 0.3267], ["Ga", "2a", 0, 0, 0]], "relaxed_in": "r²SCAN", "before_relaxation": {"source": "a calculated one from the Alexandria database", "space_group": "I4/mmm", "cell": {"a": 3.269, "c": 8.735}, "sites": [["Mo", "4e", 0, 0, 0.3278], ["Ga", "2a", 0, 0, 0]]}}, "notes_on_the_results": {"notes": ["No lower state came from starting with parallel or opposed spins."]}, "run_times": {"relaxation_and_ground_state": ["The learned potential PET-MAD, first guess at the structure, which DFT may not use (3 atoms): 10 s on 4 vCPUs (AMD EPYC).", "r²SCAN single point, 11 runs: from 5 s (3 atoms, 800 k-points, light settings) to 16 s (6 atoms, 400 k-points, spin-polarised, light settings) on 4 vCPUs (Intel Xeon), summing to 1.7 min.", "r²SCAN relaxation (3 atoms, 864 k-points, 6 steps): 11 s on 4 vCPUs (Intel Xeon).", "r²SCAN relaxation (3 atoms, 4,608 k-points, 6 steps): 29 s on 16 vCPUs (Intel Xeon).", "r²SCAN single point with band energies (3 atoms, 972 k-points, bands at 387 k-points): 10 s on 4 vCPUs (Intel Xeon).", "Together these used 17 vCPU-minutes."]}}